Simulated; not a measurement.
{"formula": "Rb2Mg2InBr7", "space_group": "I4/mmm", "property": "electric field gradients and quadrupole couplings", "method": {"name": "r²SCAN+rVV10", "program": "dft", "known_error": "In our tests on 74 crystals, 83 quadrupole couplings of various elements lay typically 10% from the measured ones, and within 25% four times in five, though small ones can be far off."}, "notes": ["The gradients are for atoms at rest. Vzz is the tensor's principal value of largest size. A coupling is the size of eQVzz/h, for the isotope's tabulated quadrupole moment Q (Stone, IAEA, INDC(NDS)-0833, 2021). A site's number counts its element's sites in the structure's order.", "Spin–orbit coupling is left out, which can move the gradients at and beside In. In our tests it moved some heavy elements' by next to nothing, and Bi's in Bi₂Se₃ by over half.", "The remaining notes are on the crystal's structure and ground state.", "The gap of a halide in r²SCAN+rVV10 is typically 25 to 35% too narrow, by our tests."], "values": {"sites": {"Rb": {"Vzz_1e21_V_per_m2": -1.14, "asymmetry": 0.0, "isotope": "87Rb", "quadrupole_coupling_size_MHz": 3.67, "highest_NQR_line_MHz": 1.83}, "Mg": {"Vzz_1e21_V_per_m2": -0.29, "asymmetry": 0.0, "isotope": "25Mg", "quadrupole_coupling_size_MHz": 1.42, "highest_NQR_line_MHz": 0.425}, "In": {"Vzz_1e21_V_per_m2": 0.22, "asymmetry": 0.0, "isotope": "115In", "quadrupole_coupling_size_MHz": 4.01, "highest_NQR_line_MHz": 0.669}, "Br1": {"Vzz_1e21_V_per_m2": 15.7, "asymmetry": 0.0, "Vzz_axis": "along c (towards a neighbouring Mg)", "isotope": "79Br", "quadrupole_coupling_size_MHz": 117, "highest_NQR_line_MHz": 58.7}, "Br2": {"Vzz_1e21_V_per_m2": 10.0, "asymmetry": 0.0, "Vzz_axis": "along c (towards a neighbouring Mg)", "isotope": "79Br", "quadrupole_coupling_size_MHz": 74.6, "highest_NQR_line_MHz": 37.3}, "Br3": {"Vzz_1e21_V_per_m2": 15.9, "asymmetry": 0.1, "Vzz_axis": "at right angles to c (towards a neighbouring Mg)", "isotope": "79Br", "quadrupole_coupling_size_MHz": 119, "highest_NQR_line_MHz": 59.6}}}, "structure": {"cell": {"a": 5.259, "c": 27.213}, "sites": [["Rb", "4e", 0, 0, 0.1806], ["Mg", "4e", 0, 0, 0.4012], ["In", "2a", 0, 0, 0], ["Br", "2b", 0, 0, 0.5], ["Br", "4e", 0, 0, 0.305], ["Br", "8g", 0, 0.5, 0.0935]], "relaxed_in": "r²SCAN+rVV10", "starting_structure": "a calculated one from the Alexandria database"}, "ground_state": {"method": "r²SCAN+rVV10", "program": "dft", "energy_above_hull_meV_per_atom": 39, "magnetic_order": "none"}, "notes_on_the_results": {"notes": ["By Löwdin's projections, Br1's p orbital along the axis of Vzz holds 1.86 electrons, and the two across it 1.89 each on average; Br2's p orbital along the axis of Vzz holds 1.87 electrons, and the two across it 1.95 each on average; Br3's p orbital along the axis of Vzz holds 1.86 electrons, and the two across it 1.92 each on average. These counts move charge from anions to cations, so they compare only between sites with like neighbours, and to about 0.03 electron. In our tests an imbalance of under 0.2 electron followed the gradient poorly."]}, "run_times": {"this_property": ["r²SCAN+rVV10 single point with electric field gradients (12 atoms, 100 k-points): 16 s on 4 vCPUs (Intel Xeon).", "r²SCAN+rVV10 single point (12 atoms, 100 k-points): 21 s on 4 vCPUs (Intel Xeon).", "Together these used 2.5 vCPU-minutes."]}}